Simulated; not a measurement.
{"material": "amorphous Ta₀.₇Zr₀.₃O₂.₃₅ on Si", "family": "amorphous insulators on silicon, germanium and other cubic channels", "design": {"channel": "Si", "host": "Ta", "guest": "Zr", "share": 0.3, "nitrogen": 0}, "what": "one periodic stack of amorphous Ta₀.₇Zr₀.₃O₂.₃₅ and Si(001), with two interfaces", "formula": "Ta24Zr10O96Si88", "method": "A stack is periodic, with two abrupt interfaces on Si(001), and has no native oxide, interlayer, hydrogen or fixed charge. The insulator has just enough extra anions to take the electrons of the faces' cut bonds. The insulator was melted and quenched between the faces by the learned potential PET-MAD, with every mass set to 25 u, under restraints that keep the channel whole, its back bonds free of anions, the anions apart and the film unpolarised. Then r²SCAN relaxed it for up to about eight steps at one k-point, with the channel's inner planes held, and lined up the two sides by the potentials at their atoms. The insulator's edges are medians over 6 cells of the glass alone, which PET-MAD quenched and r²SCAN relaxed. They are from PBE0 with 1/ε∞ of exact exchange, in one snapshot of PET-MAD's zero-point and 300 K vibrations. The channel's edges are HSE06's at r²SCAN's lattice, with the valence edge raised as spin–orbit coupling raises r²SCAN's. The code is our DFT code, but for the channel's lattice and spin–orbit shift and the glass's ε∞, which are VASP's.", "check_against_measurements": {"summary": "This method failed its check, against internal photoemission from one group on 12 channels and photoemission from seven groups on silicon. Between channels, a change in the insulator's conduction edge over the channel's valence edge was 0.68 eV off (root mean square), where 0.5 was allowed and predicting no change gives 0.70. A change of insulator was 0.69 eV off for electrons, against 0.64, and 0.87 for holes, against 0.92. Without silica, both were about twice as far off as predicting no change. Against internal photoemission, the conduction edges of insulators other than silica lay 0.5 eV too low on silicon, on average, and 0.5 eV too high on germanium. Barriers for holes were 0.7 eV too high on average, and Al₂O₃'s and HfO₂'s on silicon 0.9 to 2.3 eV too high. Nine of the alloy channels weren't compared, SiGe among them. The channel's gap, which the barrier for electrons subtracts, is unchecked, as are the density, the permittivity and the bonds.", "properties": {}}, "caveats": ["The potential feels no long-range field, and it sets where the ions near the interface end up, and so the interface's dipole. Melting eight pairs again in r²SCAN moved their mean barriers by up to 0.7 eV, and the standard errors leave that out.", "A stack has a gap if r²SCAN gives it over 0.3 eV at its one k-point. The others are averaged in, and the mean is unsound if they are the majority.", "By our own rule, a cell is partly crystallised if its cations' strongest Bragg peak is over half a perfect crystal's. Glassy ones have 0.15 to 0.4 of it, and some lie between.", "The hybrid's gaps of these glasses can miss those of real films by about 2 eV either way. Silica's is 9.9 eV against a measured 8.9 (Afanas'ev and Stesmans, 2000)."], "against_photoemission": "This very pair wasn't compared. In the check's Ta₂O₅ on Si, the barrier for holes is 0.53 eV above one group's measured value. This design may miss by another amount.", "this_stack": {"electron_barrier_ev": 0.627, "hole_barrier_ev": 3.8, "r2scan_gap_at_one_k_point_ev": 0.81}, "mean_of_all_stacks": {"electron_barrier_ev": 0.615, "hole_barrier_ev": 3.812, "percent_with_a_gap": 100.0}, "partly_crystallised": false, "strongest_bragg_peak_of_the_cations": 0.245, "mean_atom_of_the_channel_faces": {"bonds_to_insulator_anions": 2.125, "bonds_to_insulator_cations": 0.0, "bonds_along_the_face": 0.0, "share_with_under_four_bonds": 0.0}, "largest_force_left_ev_angstrom": 0.046, "quench_ps": 14.1, "structure_from_learned_potential": {"lattice_angstrom": [[10.88, 0.0, 0.0], [0.0, 10.88, 0.0], [0.0, 0.0, 31.702]], "sites_fractional": [["Si", 0.9881, 0.9817, 0.4303], ["Si", 0.2647, 0.2679, 0.4342], ["Si", 0.9981, 0.4903, 0.4158], ["Si", 0.2784, 0.7655, 0.4302], ["Si", 0.4755, 0.9884, 0.4309], ["Si", 0.7832, 0.2705, 0.4272], ["Si", 0.476, 0.4672, 0.4288], ["Si", 0.778, 0.7826, 0.4287], ["Si", 0.1428, 0.3754, 0.3797], ["Si", 0.3698, 0.1286, 0.387], ["Si", 0.129, 0.8706, 0.3886], ["Si", 0.3823, 0.6227, 0.3873], ["Si", 0.6243, 0.3671, 0.3873], ["Si", 0.884, 0.1231, 0.3861], ["Si", 0.6273, 0.8854, 0.3889], ["Si", 0.8737, 0.636, 0.3838], ["Si", 0.0048, 0.2514, 0.3424], ["Si", 0.2484, 0.9999, 0.3442], ["Si", 0.0039, 0.7541, 0.3427], ["Si", 0.2582, 0.5089, 0.3408], ["Si", 0.4993, 0.2469, 0.3435], ["Si", 0.7516, 0.004, 0.3439], ["Si", 0.5057, 0.7531, 0.345], ["Si", 0.7466, 0.5007, 0.3441], ["Si", 0.125, 0.125, 0.3003], ["Si", 0.375, 0.375, 0.3003], ["Si", 0.125, 0.625, 0.3003], ["Si", 0.375, 0.875, 0.3003], ["Si", 0.625, 0.125, 0.3003], ["Si", 0.875, 0.375, 0.3003], ["Si", 0.625, 0.625, 0.3003], ["Si", 0.875, 0.875, 0.3003], ["Si", 0.0, 0.0, 0.2574], ["Si", 0.25, 0.25, 0.2574], ["Si", 0.0, 0.5, 0.2574], ["Si", 0.25, 0.75, 0.2574], ["Si", 0.5, 0.0, 0.2574], ["Si", 0.75, 0.25, 0.2574], ["Si", 0.5, 0.5, 0.2574], ["Si", 0.75, 0.75, 0.2574], ["Si", 0.125, 0.375, 0.2145], ["Si", 0.375, 0.125, 0.2145], ["Si", 0.125, 0.875, 0.2145], ["Si", 0.375, 0.625, 0.2145], ["Si", 0.625, 0.375, 0.2145], ["Si", 0.875, 0.125, 0.2145], ["Si", 0.625, 0.875, 0.2145], ["Si", 0.875, 0.625, 0.2145], ["Si", 0.0, 0.25, 0.1716], ["Si", 0.25, 0.0, 0.1716], ["Si", 0.0, 0.75, 0.1716], ["Si", 0.25, 0.5, 0.1716], ["Si", 0.5, 0.25, 0.1716], ["Si", 0.75, 0.0, 0.1716], ["Si", 0.5, 0.75, 0.1716], ["Si", 0.75, 0.5, 0.1716], ["Si", 0.125, 0.125, 0.1287], ["Si", 0.375, 0.375, 0.1287], ["Si", 0.125, 0.625, 0.1287], ["Si", 0.375, 0.875, 0.1287], ["Si", 0.625, 0.125, 0.1287], ["Si", 0.875, 0.375, 0.1287], ["Si", 0.625, 0.625, 0.1287], ["Si", 0.875, 0.875, 0.1287], ["Si", 0.0007, 0.0027, 0.0835], ["Si", 0.2439, 0.2508, 0.0853], ["Si", 0.0023, 0.4985, 0.0851], ["Si", 0.2473, 0.7503, 0.0845], ["Si", 0.4987, 0.0019, 0.0855], ["Si", 0.7534, 0.2435, 0.0849], ["Si", 0.5024, 0.5019, 0.0852], ["Si", 0.7464, 0.7506, 0.0859], ["Si", 0.1105, 0.3617, 0.0413], ["Si", 0.3659, 0.1198, 0.0431], ["Si", 0.122, 0.8737, 0.0398], ["Si", 0.3721, 0.6234, 0.0417], ["Si", 0.6278, 0.3698, 0.0439], ["Si", 0.8796, 0.1276, 0.0372], ["Si", 0.6203, 0.8744, 0.0424], ["Si", 0.8746, 0.6281, 0.0441], ["Si", 0.9445, 0.2663, 0.9787], ["Si", 0.2623, 0.9811, 0.996], ["Si", 0.974, 0.7676, 0.998], ["Si", 0.2586, 0.4725, 0.004], ["Si", 0.4708, 0.2699, 0.0053], ["Si", 0.7657, 0.974, 0.9987], ["Si", 0.4712, 0.775, 0.999], ["Si", 0.7726, 0.481, 0.0038], ["O", 0.5167, 0.8219, 0.6287], ["O", 0.5022, 0.4384, 0.5924], ["Ta", 0.0015, 0.3845, 0.8373], ["Zr", 0.735, 0.7518, 0.7514], ["O", 0.2491, 0.7215, 0.4785], ["O", 0.2208, 0.4291, 0.6914], ["Ta", 0.8647, 0.787, 0.6471], ["O", 0.2006, 0.8436, 0.7299], ["O", 0.8261, 0.2076, 0.9526], ["O", 0.5167, 0.2214, 0.9585], ["O", 0.6891, 0.4975, 0.8774], ["O", 0.2198, 0.0672, 0.7661], ["Ta", 0.0654, 0.1592, 0.7701], ["Zr", 0.801, 0.1349, 0.8981], ["O", 0.6588, 0.6323, 0.5637], ["O", 0.6966, 0.9999, 0.9517], ["O", 0.8914, 0.1975, 0.6484], ["O", 0.4974, 0.0361, 0.4797], ["O", 0.5404, 0.509, 0.4723], ["O", 0.4739, 0.4518, 0.9198], ["Zr", 0.1249, 0.6114, 0.9136], ["O", 0.8436, 0.4753, 0.8146], ["O", 0.4859, 0.0284, 0.7713], ["O", 0.9408, 0.2989, 0.7782], ["Zr", 0.6274, 0.8811, 0.9094], ["O", 0.6162, 0.627, 0.7394], ["Ta", 0.0361, 0.6063, 0.5813], ["O", 0.8771, 0.8375, 0.7101], ["O", 0.2151, 0.1051, 0.5481], ["O", 0.8674, 0.8688, 0.9851], ["O", 0.3539, 0.9081, 0.5425], ["O", 0.3436, 0.8453, 0.8023], ["Ta", 0.6357, 0.6175, 0.5065], ["Zr", 0.8291, 0.6306, 0.8586], ["O", 0.5372, 0.3125, 0.6755], ["O", 0.9718, 0.9429, 0.6449], ["O", 0.2648, 0.4102, 0.5436], ["O", 0.9609, 0.0421, 0.8848], ["Ta", 0.3226, 0.4522, 0.5928], ["O", 0.9913, 0.2674, 0.5276], ["O", 0.6872, 0.5346, 0.965], ["Zr", 0.6858, 0.3425, 0.8308], ["O", 0.3183, 0.5643, 0.7981], ["O", 0.4035, 0.4137, 0.7473], ["O", 0.4651, 0.9236, 0.8858], ["O", 0.0229, 0.7068, 0.9545], ["Ta", 0.3187, 0.8677, 0.8602], ["O", 0.9208, 0.7307, 0.5924], ["O", 0.2125, 0.9942, 0.8624], ["O", 0.0995, 0.4715, 0.8008], ["O", 0.9867, 0.5159, 0.8803], ["O", 0.846, 0.2815, 0.8606], ["O", 0.0983, 0.2462, 0.8471], ["O", 0.8773, 0.6085, 0.7438], ["O", 0.968, 0.3983, 0.7025], ["O", 0.8859, 0.3872, 0.4275], ["O", 0.1282, 0.5912, 0.731], ["Ta", 0.657, 0.0469, 0.764], ["O", 0.3416, 0.2962, 0.6204], ["O", 0.4754, 0.652, 0.8722], ["O", 0.9425, 0.4784, 0.6269], ["O", 0.2055, 0.035, 0.9527], ["O", 0.7447, 0.9613, 0.8683], ["O", 0.2319, 0.7401, 0.8858], ["O", 0.6196, 0.2116, 0.881], ["O", 0.5474, 0.0937, 0.637], ["O", 0.0197, 0.5139, 0.4665], ["Zr", 0.1415, 0.1327, 0.9026], ["Zr", 0.5501, 0.4666, 0.7154], ["O", 0.2106, 0.5354, 0.9608], ["O", 0.4825, 0.7122, 0.5099], ["O", 0.3647, 0.3702, 0.9924], ["Ta", 0.3816, 0.521, 0.8496], ["O", 0.0435, 0.0368, 0.4754], ["O", 0.7274, 0.6868, 0.6481], ["O", 0.2413, 0.4865, 0.8782], ["O", 0.7664, 0.4934, 0.5023], ["O", 0.3703, 0.8789, 0.9838], ["O", 0.6817, 0.395, 0.767], ["O", 0.9994, 0.0967, 0.7201], ["O", 0.7466, 0.4287, 0.6943], ["O", 0.5346, 0.7374, 0.9526], ["O", 0.3777, 0.637, 0.581], ["O", 0.987, 0.0507, 0.8062], ["O", 0.1644, 0.5296, 0.6194], ["Ta", 0.878, 0.0482, 0.6781], ["O", 0.7463, 0.937, 0.6501], ["Ta", 0.0791, 0.5132, 0.6764], ["O", 0.124, 0.2771, 0.4568], ["O", 0.9718, 0.5008, 0.5436], ["Ta", 0.3263, 0.741, 0.5332], ["Ta", 0.2368, 0.4521, 0.7547], ["O", 0.6829, 0.1762, 0.8006], ["Ta", 0.8291, 0.3604, 0.6473], ["O", 0.053, 0.2467, 0.9434], ["Ta", 0.8472, 0.4401, 0.7505], ["Ta", 0.1149, 0.1691, 0.505], ["Ta", 0.5924, 0.5846, 0.9189], ["Ta", 0.9074, 0.402, 0.4952], ["O", 0.4853, 0.3765, 0.843], ["O", 0.6256, 0.8887, 0.7217], ["O", 0.7028, 0.3266, 0.6118], ["O", 0.7119, 0.718, 0.9017], ["Zr", 0.5534, 0.6407, 0.6174], ["O", 0.7949, 0.2589, 0.4782], ["O", 0.4048, 0.9589, 0.6964], ["O", 0.0103, 0.6831, 0.669], ["O", 0.1562, 0.6965, 0.554], ["O", 0.2959, 0.1718, 0.4802], ["O", 0.3655, 0.3751, 0.443], ["O", 0.3758, 0.8777, 0.4366], ["Ta", 0.5164, 0.2678, 0.6208], ["Ta", 0.3299, 0.9473, 0.7511], ["O", 0.767, 0.9331, 0.7882], ["O", 0.4849, 0.5614, 0.6669], ["Ta", 0.9035, 0.9173, 0.8351], ["O", 0.1818, 0.292, 0.7598], ["O", 0.7487, 0.7142, 0.8136], ["Zr", 0.0409, 0.7602, 0.7359], ["O", 0.3228, 0.2113, 0.8962], ["O", 0.7214, 0.7308, 0.4731], ["O", 0.9827, 0.8171, 0.7906], ["O", 0.9424, 0.7795, 0.869], ["O", 0.7356, 0.1033, 0.7138], ["Ta", 0.4732, 0.2796, 0.9045], ["O", 0.4768, 0.1702, 0.5602], ["Ta", 0.3845, 0.0789, 0.5254], ["O", 0.8829, 0.8813, 0.4434], ["O", 0.8916, 0.4081, 0.9836], ["Ta", 0.5589, 0.9438, 0.6659]]}, "structure_after_r2scan": {"lattice_angstrom": [[10.88, 0.0, 0.0], [0.0, 10.88, 0.0], [0.0, 0.0, 31.702]], "sites_fractional": [["Si", 0.9863, 0.9755, 0.4301], ["Si", 0.2611, 0.2709, 0.4303], ["Si", 0.9957, 0.4897, 0.4172], ["Si", 0.2789, 0.7671, 0.4304], ["Si", 0.4763, 0.9881, 0.4311], ["Si", 0.7827, 0.268, 0.428], ["Si", 0.4765, 0.4629, 0.4293], ["Si", 0.7762, 0.7794, 0.4283], ["Si", 0.1408, 0.3791, 0.3798], ["Si", 0.3693, 0.1273, 0.388], ["Si", 0.1289, 0.869, 0.3885], ["Si", 0.3836, 0.6221, 0.3887], ["Si", 0.6239, 0.3644, 0.3875], ["Si", 0.8848, 0.1218, 0.387], ["Si", 0.627, 0.8845, 0.3893], ["Si", 0.8733, 0.6341, 0.3842], ["Si", 0.0042, 0.2518, 0.3425], ["Si", 0.2486, 0.9996, 0.3442], ["Si", 0.003, 0.7528, 0.3424], ["Si", 0.2588, 0.5103, 0.3409], ["Si", 0.4979, 0.2453, 0.3434], ["Si", 0.7518, 0.0034, 0.3439], ["Si", 0.505, 0.7524, 0.3451], ["Si", 0.7463, 0.499, 0.3441], ["Si", 0.125, 0.125, 0.3003], ["Si", 0.375, 0.375, 0.3003], ["Si", 0.125, 0.625, 0.3003], ["Si", 0.375, 0.875, 0.3003], ["Si", 0.625, 0.125, 0.3003], ["Si", 0.875, 0.375, 0.3003], ["Si", 0.625, 0.625, 0.3003], ["Si", 0.875, 0.875, 0.3003], ["Si", 0.0, 0.0, 0.2574], ["Si", 0.25, 0.25, 0.2574], ["Si", 0.0, 0.5, 0.2574], ["Si", 0.25, 0.75, 0.2574], ["Si", 0.5, 0.0, 0.2574], ["Si", 0.75, 0.25, 0.2574], ["Si", 0.5, 0.5, 0.2574], ["Si", 0.75, 0.75, 0.2574], ["Si", 0.125, 0.375, 0.2145], ["Si", 0.375, 0.125, 0.2145], ["Si", 0.125, 0.875, 0.2145], ["Si", 0.375, 0.625, 0.2145], ["Si", 0.625, 0.375, 0.2145], ["Si", 0.875, 0.125, 0.2145], ["Si", 0.625, 0.875, 0.2145], ["Si", 0.875, 0.625, 0.2145], ["Si", 0.0, 0.25, 0.1716], ["Si", 0.25, 0.0, 0.1716], ["Si", 0.0, 0.75, 0.1716], ["Si", 0.25, 0.5, 0.1716], ["Si", 0.5, 0.25, 0.1716], ["Si", 0.75, 0.0, 0.1716], ["Si", 0.5, 0.75, 0.1716], ["Si", 0.75, 0.5, 0.1716], ["Si", 0.125, 0.125, 0.1287], ["Si", 0.375, 0.375, 0.1287], ["Si", 0.125, 0.625, 0.1287], ["Si", 0.375, 0.875, 0.1287], ["Si", 0.625, 0.125, 0.1287], ["Si", 0.875, 0.375, 0.1287], ["Si", 0.625, 0.625, 0.1287], ["Si", 0.875, 0.875, 0.1287], ["Si", 0.0001, 0.0022, 0.0842], ["Si", 0.2422, 0.2519, 0.0853], ["Si", 0.0023, 0.4974, 0.085], ["Si", 0.2478, 0.75, 0.0855], ["Si", 0.4982, 0.0018, 0.0861], ["Si", 0.7547, 0.2421, 0.0856], ["Si", 0.5035, 0.5008, 0.086], ["Si", 0.7463, 0.7504, 0.0865], ["Si", 0.1083, 0.361, 0.0395], ["Si", 0.3646, 0.1192, 0.0439], ["Si", 0.1201, 0.8711, 0.0413], ["Si", 0.3729, 0.6226, 0.0434], ["Si", 0.6277, 0.3671, 0.0451], ["Si", 0.8786, 0.1252, 0.038], ["Si", 0.619, 0.8731, 0.0434], ["Si", 0.8721, 0.6262, 0.0448], ["Si", 0.9522, 0.2658, 0.983], ["Si", 0.2614, 0.9777, 0.9989], ["Si", 0.9716, 0.7658, 0.9999], ["Si", 0.2607, 0.4738, 0.0064], ["Si", 0.4701, 0.2693, 0.007], ["Si", 0.7652, 0.9725, 0.0011], ["Si", 0.4694, 0.7734, 0.0018], ["Si", 0.7713, 0.4773, 0.0051], ["O", 0.523, 0.8306, 0.6328], ["O", 0.5107, 0.4428, 0.5927], ["Ta", 0.0008, 0.3838, 0.8399], ["Zr", 0.7357, 0.7502, 0.7543], ["O", 0.2443, 0.725, 0.4787], ["O", 0.2195, 0.4243, 0.6938], ["Ta", 0.8714, 0.7891, 0.6503], ["O", 0.2009, 0.8439, 0.7339], ["O", 0.8298, 0.2074, 0.9551], ["O", 0.515, 0.2215, 0.9597], ["O", 0.6834, 0.4954, 0.8787], ["O", 0.2231, 0.0668, 0.7707], ["Ta", 0.0703, 0.1591, 0.7787], ["Zr", 0.8006, 0.1352, 0.902], ["O", 0.6566, 0.6408, 0.5644], ["O", 0.6962, 0.0022, 0.954], ["O", 0.8931, 0.197, 0.654], ["O", 0.5017, 0.0391, 0.4795], ["O", 0.5494, 0.4973, 0.4724], ["O", 0.4657, 0.4479, 0.9199], ["Zr", 0.1212, 0.6056, 0.9166], ["O", 0.8446, 0.4722, 0.8171], ["O", 0.4871, 0.0245, 0.7773], ["O", 0.9401, 0.2967, 0.7805], ["Zr", 0.6266, 0.8782, 0.9137], ["O", 0.618, 0.627, 0.7394], ["Ta", 0.0412, 0.605, 0.5824], ["O", 0.8792, 0.8368, 0.7145], ["O", 0.2183, 0.0949, 0.5478], ["O", 0.8666, 0.8681, 0.9859], ["O", 0.3632, 0.904, 0.5405], ["O", 0.3475, 0.84, 0.8043], ["Ta", 0.6392, 0.6088, 0.5068], ["Zr", 0.8239, 0.6264, 0.8612], ["O", 0.5358, 0.3158, 0.6753], ["O", 0.9756, 0.945, 0.65], ["O", 0.2729, 0.4409, 0.545], ["O", 0.9592, 0.0375, 0.8878], ["Ta", 0.332, 0.4694, 0.5949], ["O", 0.0005, 0.2643, 0.5272], ["O", 0.6815, 0.5267, 0.9662], ["Zr", 0.6838, 0.341, 0.8331], ["O", 0.3157, 0.556, 0.8024], ["O", 0.4056, 0.4201, 0.7479], ["O", 0.4653, 0.9161, 0.8886], ["O", 0.0217, 0.7046, 0.9564], ["Ta", 0.3214, 0.8553, 0.8624], ["O", 0.9286, 0.7314, 0.5963], ["O", 0.2137, 0.9803, 0.8662], ["O", 0.0946, 0.4716, 0.8025], ["O", 0.9801, 0.5119, 0.8832], ["O", 0.8457, 0.2805, 0.8629], ["O", 0.0941, 0.2354, 0.8428], ["O", 0.8776, 0.6051, 0.7472], ["O", 0.9686, 0.4004, 0.7049], ["O", 0.8844, 0.386, 0.4294], ["O", 0.1338, 0.5908, 0.733], ["Ta", 0.6563, 0.0431, 0.7679], ["O", 0.3446, 0.3073, 0.6203], ["O", 0.4669, 0.6479, 0.8751], ["O", 0.9498, 0.4771, 0.6295], ["O", 0.2019, 0.0296, 0.9552], ["O", 0.7435, 0.9576, 0.872], ["O", 0.231, 0.7257, 0.8858], ["O", 0.6206, 0.2102, 0.8833], ["O", 0.5521, 0.0987, 0.6395], ["O", 0.0205, 0.5089, 0.468], ["Zr", 0.1418, 0.124, 0.9056], ["Zr", 0.5507, 0.4679, 0.7149], ["O", 0.2148, 0.5369, 0.9625], ["O", 0.4782, 0.6947, 0.5092], ["O", 0.3669, 0.3718, 0.9941], ["Ta", 0.3739, 0.5127, 0.8545], ["O", 0.0451, 0.0271, 0.4752], ["O", 0.7325, 0.6895, 0.651], ["O", 0.2294, 0.4703, 0.88], ["O", 0.7709, 0.4885, 0.5077], ["O", 0.3693, 0.8767, 0.9855], ["O", 0.6804, 0.3972, 0.7697], ["O", 0.9959, 0.0968, 0.7276], ["O", 0.7473, 0.424, 0.6967], ["O", 0.5314, 0.7325, 0.955], ["O", 0.3845, 0.6498, 0.5853], ["O", 0.9924, 0.0364, 0.8096], ["O", 0.1695, 0.5374, 0.6226], ["Ta", 0.883, 0.0488, 0.6844], ["O", 0.7513, 0.9366, 0.6544], ["Ta", 0.0816, 0.5131, 0.6784], ["O", 0.1244, 0.2661, 0.4554], ["O", 0.9776, 0.4972, 0.5458], ["Ta", 0.3283, 0.7393, 0.5322], ["Ta", 0.2378, 0.4504, 0.7567], ["O", 0.6839, 0.1757, 0.8027], ["Ta", 0.8334, 0.3598, 0.6496], ["O", 0.0536, 0.2422, 0.9437], ["Ta", 0.8469, 0.4376, 0.7528], ["Ta", 0.1197, 0.1594, 0.5038], ["Ta", 0.5863, 0.5815, 0.9213], ["Ta", 0.9104, 0.3951, 0.4965], ["O", 0.4806, 0.3708, 0.845], ["O", 0.6265, 0.8878, 0.7259], ["O", 0.7078, 0.3277, 0.6141], ["O", 0.7066, 0.7133, 0.9042], ["Zr", 0.5611, 0.6519, 0.6189], ["O", 0.7956, 0.2563, 0.4793], ["O", 0.4101, 0.9649, 0.7007], ["O", 0.0101, 0.6834, 0.6741], ["O", 0.1603, 0.6961, 0.5557], ["O", 0.2983, 0.1717, 0.4822], ["O", 0.3632, 0.3749, 0.444], ["O", 0.3761, 0.8786, 0.4391], ["Ta", 0.5167, 0.2728, 0.6199], ["Ta", 0.3313, 0.9464, 0.7543], ["O", 0.7667, 0.9309, 0.7925], ["O", 0.4852, 0.563, 0.6662], ["Ta", 0.9002, 0.9136, 0.8401], ["O", 0.187, 0.2907, 0.7638], ["O", 0.7413, 0.7089, 0.8163], ["Zr", 0.0417, 0.7579, 0.7404], ["O", 0.3199, 0.2033, 0.8976], ["O", 0.7185, 0.7225, 0.4723], ["O", 0.9774, 0.806, 0.7949], ["O", 0.9362, 0.7756, 0.8732], ["O", 0.7309, 0.0994, 0.7164], ["Ta", 0.4703, 0.2737, 0.9054], ["O", 0.4779, 0.1717, 0.5622], ["Ta", 0.3889, 0.0793, 0.5255], ["O", 0.8804, 0.877, 0.4446], ["O", 0.89, 0.407, 0.9845], ["Ta", 0.5656, 0.9522, 0.6695]]}, "definitions": "The barrier for holes is the channel's valence edge less the insulator's, and that for electrons is the insulator's conduction edge less the channel's. By our own rule, the glass's valence edge passes over one filled level for every 20 anions, which in oxides usually puts it 0.2 to 0.7 eV under the highest, and with nitrogen can put it further. Its conduction edge passes over up to as many empty levels that are spread over fewer than ten atoms.", "run_times": ["r²SCAN and HSE06 on the channel's crystal in our DFT code (8 atoms): 26 s on 16 vCPUs (Intel Xeon).", "melt, quench and vibrations of the glass with PET-MAD, 6 runs (97 atoms): 1,960 to 2,048 s each on 4 vCPUs (AMD EPYC).", "r²SCAN relaxation of the glass in our DFT code, 6 runs (97 atoms): 258 to 1,275 s each on 16 vCPUs (AMD EPYC, Intel Xeon).", "levels of the glass in our DFT code, once with HSE06 and twice with dielectric-dependent PBE0, 6 runs (97 atoms): 197 to 772 s each on 16 vCPUs (AMD EPYC, Intel Xeon).", "melt and quench of the insulator on the channel with PET-MAD, 10 runs (218 atoms): 701 to 1,344 s each on 16 vCPUs (AMD EPYC, Intel Xeon).", "r²SCAN relaxation of the stack in our DFT code, 10 runs (218 atoms): 162 to 527 s each on 16 vCPUs (AMD EPYC, Intel Xeon)."]}